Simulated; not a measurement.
{"step": "OH* → H* + O*", "covered_by": "O*, 9 in the cell, or 8.0 a nm²", "face": "Mo(110)", "about": "Part of a network of reactions for the thermal atomic layer deposition of Mo on itself. The slab was cut from the crystal at rev-vdW-DF2's lattice (a = 3.149 Å), and is 6.7 Å thick, with its lowest 50% of atoms held. In rev-vdW-DF2's tests of this slab with Cl, CO and an adatom, a finer k-mesh than the energies' moved an energy of adsorption by up to 0.03 eV (1.5%), a wider cell (where the site was the same) by 0.02 eV (0.8%), and more held layers by 0.02 eV (0.9%), where the percentages are of those energies' mean size. ", "method": "Plane-wave PAW DFT in our DFT code. rev-vdW-DF2 made the structures and vibrations, from starts that learned potentials proposed, and r²SCAN+rVV10, optB88-vdW and RPBE are single points on those structures. optB88-vdW is close kin to rev-vdW-DF2, so their agreement shows little. RPBE has no dispersion, so it binds large fragments too weakly, to the slab and to each other. A star marks what is adsorbed. Energies are electronic, with no zero-point energy unless they say so. PET-MAD ran with D3 dispersion. The slab is Mo64, with its lowest 32 atoms held, in a cell of 1.12 nm² by 22.5 Å, with a dipole correction. Its k-mesh is 2×2 shifted for structures and 3×3 for energies, which are extrapolated from a Gaussian smearing of 0.2 eV. Each energy had a search for lower electronic states. rev-vdW-DF2's also tested for a magnet, and the other methods have spin only where it found one. In a bond or a structure the slab's atoms are marked (s) and the layer's (l), and z is from the slab's highest atom under the layer alone. Atoms count as bonded within 1.22 times the sum of their covalent radii plus 0.1 Å, and hollows of different stacking aren't told apart. Wavenumbers are with the slab held still, so by the reduced mass the stretch of a bond to one of its atoms is too low, by up to about half where that atom is much the lighter. The layer is held still too, so the stretch of a heavy atom's bond to one of its light atoms can be several times too low. The layer's copies are spectators, and whatever the equation names is added to them. Every structure has that same count, which stay whole on the slab but are arranged anew, and its energy is taken against the layer alone, as its own search arranged it, which needn't be the lowest way. What is added can squeeze the spectators into the rest of a small cell, which can cost more than on a wide face at this coverage. Only a metal atom that is added, bare or in a complex, may bond to spectators, and not if one of its ligands is their like. Any other bond to one counts as another species, and so as another step. Whether such a layer would form, or last at a process's temperature, isn't tested here. Each reactant and product is at its lowest found, in a cell of its own with the whole layer.", "the_layer_alone_in_rev-vdW-DF2": {"copies_by_their_bonds": {"O to 3 Mo": 9}}, "search": "The learned potential PET-MAD began 18 scans and 40 guesses with the bonds half made, tried tops in 112 further arrangements of the spectators, and refined the lowest. DFT tried 2 of its lowest paths, and a lower one may exist. Moves between sites, of the spectators too, are taken to be faster than the step.", "known_errors": ["Against 15 barriers of small molecules on Ru, Rh, Ir and NiAl, derived from measurements (three are those of functionals that match molecular beams, one of them RPBE), the mean absolute error was 0.41 eV (46% of the mean size) in rev-vdW-DF2, 0.50 (55%) in r²SCAN+rVV10, 0.35 (39%) in optB88-vdW and 0.16 (18%) in RPBE. On average rev-vdW-DF2 put the 7 from the gas 0.56 eV (77%) too low, the 5 splittings on the surface 0.29 eV (31%) too low and the 3 recombinations 0.28 eV (22%) too high. In rev-vdW-DF2, 29 differences between them of over 0.2 eV (0.87 on average) were 58% off, and 86% had the right sign. So rev-vdW-DF2 missed our pass mark (0.2 eV and 25%, with differences under 50% off and 85% right in sign). RPBE met it. Trends between faces are barely tested. No measured case had a halogen, a precursor or a large ligand, or was on Mo or a silicide.", "That check is of clean faces. Among spectators only two values were checked, water's binding among O on Ru and CO's barrier to burning among O on Rh (with 0.44 of a layer, against the measured 0.5), and the mean absolute error was 0.18 eV (20% of the mean size) in rev-vdW-DF2, 0.33 (37%) in r²SCAN+rVV10, 0.18 (21%) in optB88-vdW and 0.27 (30%) in RPBE. These are too few for a pass.", "A lower arrangement may exist. A fragment that is no step's reactant has seldom had such a start.", "Of 161 random states and tops on covered faces, a search twice as long from another seed found one lower by over 0.1 eV for 29 (18%), by 1.12 eV at most, and only a higher one for 25. It found one for 1 of the 2 that had none.", "In 14 random cases with no spin in the narrower cells, VASP's r²SCAN+rVV10 gave the saddles' heights over their two ends within 0.008 eV of this program's on average (1.0% of their mean size), and 0.04 eV at worst."], "outcome": "The top is a saddle that was converged on DFT's forces, with a negative curvature along its mode. DFT relaxations from its two sides gave the structures before and after it. Those could stop at 0.05 eV/Å, so either may be a shelf and no true minimum.", "top_above_the_reactants_eV": {"covered": {"rev-vdW-DF2": 1.12, "r²SCAN+rVV10": 1.22, "optB88-vdW": 1.2, "RPBE": 1.18, "range": "0.10 eV, 8% of their mean size (0.10 eV without RPBE)"}, "clean": {"rev-vdW-DF2": 0.65, "r²SCAN+rVV10": 0.69, "optB88-vdW": 0.7, "RPBE": 0.64}}, "top_above_the_products_eV": {"covered": {"rev-vdW-DF2": 1.74, "r²SCAN+rVV10": 1.88, "optB88-vdW": 1.79, "RPBE": 1.74, "range": "0.14 eV, 8% of their mean size (0.14 eV without RPBE)"}, "clean": {"rev-vdW-DF2": 1.76, "r²SCAN+rVV10": 1.86, "optB88-vdW": 1.82, "RPBE": 1.74}}, "reaction_energy_eV": {"covered": {"rev-vdW-DF2": -0.62, "r²SCAN+rVV10": -0.65, "optB88-vdW": -0.59, "RPBE": -0.56, "range": "0.09 eV, 15% of their mean size (0.06 eV without RPBE)", "signs": "agree"}, "clean": {"rev-vdW-DF2": -1.12, "r²SCAN+rVV10": -1.17, "optB88-vdW": -1.12, "RPBE": -1.11}}, "rise_of_the_top_from_the_clean_face_eV": {"rev-vdW-DF2": 0.7, "r²SCAN+rVV10": 0.76, "optB88-vdW": 0.74, "RPBE": 0.84, "range": "0.14 eV, 18% of their mean size (0.06 eV without RPBE)", "signs": "agree"}, "rates": {"about": "By transition-state theory, at kT/h over the highest in free energy of the top and the two sides, with no tunnelling, diffusion or count of equivalent paths. Where two fragments meet, a constant is per site, and is to be multiplied by both coverages. The adsorbate's atoms vibrate harmonically on a rigid slab, with imaginary modes and those under 50 cm⁻¹ raised to that, which understates the entropy of what is loosely bound. They leave out the layer's own vibrations and the entropy of its arrangements.", "°C": [200, 300, 400], "forward": {"rev-vdW-DF2_zero_point_change_to_the_top_eV": -0.16, "rev-vdW-DF2_prefactor_over_the_top_at_300_°C_per_s": "7.2e+12", "log10_rate_constant_per_s": {"rev-vdW-DF2": [2.6, 4.4, 5.7], "r²SCAN+rVV10": [1.5, 3.5, 5.0], "optB88-vdW": [1.8, 3.8, 5.2], "RPBE": [1.9, 3.9, 5.3], "range": [1.1, 0.9, 0.7], "range_without_RPBE": [1.1, 0.9, 0.7]}}, "backward": {"rev-vdW-DF2_zero_point_change_to_the_top_eV": -0.06, "rev-vdW-DF2_prefactor_over_the_top_at_300_°C_per_s": "1.4e+13", "log10_rate_constant_per_s": {"rev-vdW-DF2": [-4.9, -1.7, 0.6], "r²SCAN+rVV10": [-6.3, -2.8, -0.4], "optB88-vdW": [-5.3, -2.0, 0.3], "RPBE": [-4.8, -1.6, 0.6], "range": [1.5, 1.2, 1.0], "range_without_RPBE": [1.4, 1.1, 1.0]}}}, "in_rev-vdW-DF2": {"apart": {"OH*": "O to 3 Mo", "H*": "H to 3 Mo", "O*": "O to 3 Mo"}, "along_the_path": {"before": {"eV_against_the_top_on_the_structures_mesh": -1.04, "parting_O1–H2_Å": 0.97, "bonded": "O to 3 Mo"}, "top": {"eV_against_the_top_on_the_structures_mesh": 0.0, "parting_O1–H2_Å": 1.27, "bonded": "O to 3 Mo; H to 1 Mo"}, "after": {"eV_against_the_top_on_the_structures_mesh": -1.03, "parting_O1–H2_Å": 2.15, "bonded": "O to 3 Mo; H to 2 Mo"}}, "at_the_top": {"bonds_to_the_slab_Å": {"O1–Mo(s)": [2.06, 2.1, 2.25], "H2–Mo(s)": [1.92]}, "bader_charge_e": -0.85, "bader_charges_e": {"O1": -1.0, "H2": 0.15}, "work_function_eV": {"the_layer_alone": 5.43, "with_it": 5.54}, "wavenumbers_cm-1": "1467i 253 378 484 666 1370", "to_the_nearest_spectators_Å": ["H2–O(l) 2.33", "O1–O(l) 2.73", "H2–O(l) 2.74"], "structure_Å": "O1 0.00 0.00 1.12; H2 1.24 -0.23 1.27; Mo(s) 1.55 0.95 -0.21; Mo(s) -0.36 -1.60 -0.19; Mo(s) -1.27 1.01 -0.15; O(l) 1.01 -2.53 1.01; O(l) -0.79 2.62 1.01; O(l) 3.93 -0.71 1.05"}}, "run_times": ["a search for a fragment's layers with the learned potential PET-MAD (89 atoms): 1,288 s on 16 vCPUs (AMD EPYC).", "anneals by molecular dynamics, and relaxations with a learned potential, and not DFT (73 atoms): 126 s on one shared H100.", "relaxations with a learned potential, and not DFT (73 atoms): 1 s on one shared H100.", "rev-vdW-DF2 relaxation of a slab in our DFT code, 5 runs (73 atoms): 36 to 61 s each on 16 vCPUs (AMD EPYC).", "rev-vdW-DF2 single point on a slab in our DFT code, with a search for lower electronic states, 3 runs (73 to 75 atoms): 18 to 240 s each on 16 vCPUs (AMD EPYC).", "a search for a fragment's poses with the learned potential PET-MAD (66 atoms): 62 s on 16 vCPUs (AMD EPYC).", "a search for a step's saddles with the learned potential PET-MAD, 2 runs (66 to 75 atoms): 422 to 571 s each on 16 vCPUs (AMD EPYC).", "a search for a fragment's poses among spectators with the learned potential PET-MAD (75 atoms): 141 s on 16 vCPUs (AMD EPYC).", "rev-vdW-DF2 search for a saddle and its ends in our DFT code, with the learned potential PET-MAD choosing the steps (75 atoms): 438 s on 16 vCPUs (AMD EPYC).", "r²SCAN+rVV10 single point on a slab in our DFT code, with a search for lower electronic states, 2 runs (73 to 75 atoms): 95 to 108 s each on 16 vCPUs (AMD EPYC).", "optB88-vdW single point on a slab in our DFT code, with a search for lower electronic states, 2 runs (73 to 75 atoms): 36 s each on 16 vCPUs (AMD EPYC).", "RPBE single point on a slab in our DFT code, with a search for lower electronic states, 2 runs (73 to 75 atoms): 32 to 33 s each on 16 vCPUs (AMD EPYC).", "rev-vdW-DF2 force constants of an adsorbate by finite differences in our DFT code (75 atoms): 158 s on 16 vCPUs (AMD EPYC)."]}